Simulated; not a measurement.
{"formula": "BiInS", "space_group": "C2/m", "property": "band gap", "method": {"name": "HSE06, without phonons or spin–orbit coupling, but for the values that name the coupling", "program": "dft", "known_error": "In our tests on 56 compounds of Tl, Pb or Bi, HSE06 without spin–orbit coupling missed the measured gap by 0.5 eV on average, and was usually too wide."}, "notes": ["HSE06's band edges were sought on its k-mesh, at points where the ground state's bands lie at or near their edges, and where its own levels pointed to a narrower gap. So a place that symmetry doesn't fix is usually taken from those bands, and is only rough.", "The change that spin–orbit coupling makes to the gap is from HSE06 made self-consistent with it.", "The gap with the coupling is the one to compare with measurement.", "In our tests on 16 gaps under 4 eV, HSE06 with the coupling was 0.2 eV narrower than measured on average, and it can be 1 eV narrower in an ionic crystal.", "Coordinates of k are in the reciprocal axes of the conventional cell.", "The remaining notes are on the crystal's structure and ground state.", "The ground state's two gaps alone don't show whether spin–orbit coupling has inverted the bands."], "caution": "Some of these results are doubtful; see the notes after them.", "values": {"band_gap_eV": 0.96, "gap_type": "direct", "valence_top_at": "near k = (0.59, 0, 0.11)", "conduction_bottom_at": "near k = (0.59, 0, 0.11)", "least_direct_gap_eV": 0.96, "band_gap_with_spin_orbit_eV": 0.4, "least_direct_gap_with_spin_orbit_eV": 0.4}, "structure": {"cell": {"a": 12.484, "b": 4.084, "c": 7.803, "beta": 115.59}, "sites": [["Bi", "4i", 0.1512, 0, 0.4435], ["In", "4i", 0.1706, 0, 0.0924], ["S", "4i", 0.3873, 0, 0.1292]], "relaxed_in": "r²SCAN+rVV10", "starting_structure": "a calculated one from the Alexandria database"}, "ground_state": {"method": "r²SCAN+rVV10", "program": "dft", "energy_above_hull_meV_per_atom": 50, "band_gap_eV": 0.74, "band_gap_with_spin_orbit_eV": 0.28, "magnetic_order": "none"}, "notes_on_the_results": {"notes": ["In so narrow a gap the coupling may have inverted the bands, which this calculation doesn't check.", "The remaining notes are on the crystal's structure and ground state.", "The crystal lies 50 meV per atom above another structure of this formula, one built by analogy with a form of BiInTe, in space group Pnma."]}, "run_times": {"this_property": ["HSE06 single point with band energies, 2 runs (6 atoms, bands at 4 k-points): 29 s (60 k-points) and 52 s (108 k-points) on 16 vCPUs (AMD EPYC).", "HSE06+SOC single point with band energies, 3 runs (6 atoms, 60 k-points): from 3.5 min (bands at 4 k-points) to 16 min (bands at 10 k-points) on 16 vCPUs, summing to 24 min.", "Together these used 6.8 vCPU-hours."]}}